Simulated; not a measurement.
{"material": "amorphous Si₇₃H₂₇ at 2.090 g/cm³", "nominal_atomic_percent": {"H": 27.0, "Si": 73.0}, "how_its_cells_were_made": "Learned potentials (NEPs) cooled 6 melts of about 126 atoms (starting temperature 2000 to 2200 K) at 4.4 to 75 K/ps, at the stated density. Of several coolings of each, the amorphous one of lowest energy was annealed by the learned potential PET-MAD. The amorphous ones were 6 from NEP89. VASP, in r²SCAN+rVV10 without spin, then relaxed each glass's atoms at 0 K. Springs hindered gas molecules from forming while it was hot. The density is an input. So fast a quench leaves far more dangling bonds than a real film has, and the composition may really crystallise or unmix.", "cell": "Number 6 of 6. One cell's values scatter about the glass's.", "atoms_in_the_cell": {"H": 34, "Si": 92}, "structure": {"method": "A learned potential's quench, last relaxed in r²SCAN+rVV10 by our DFT code.", "cubic_cell_side_angstrom": 12.765, "positions_angstrom": {"H": [[6.63, 8.61, 3.54], [2.65, 5.9, 6.45], [5.93, 9.84, 10.23], [7.94, 1.71, 6.61], [6.54, 2.76, 10.68], [6.81, 9.8, 7.96], [11.62, 9.06, 10.69], [1.06, 8.14, 8.45], [7.69, 5.65, 6.26], [5.81, 12.73, 6.49], [12.46, 5.95, 6.22], [9.66, 1.33, 8.94], [8.27, 0.53, 3.98], [10.24, 7.49, 1.48], [9.28, 8.62, 5.8], [8.9, 12.26, 7.19], [6.04, 8.17, 9.6], [9.43, 6.09, 12.51], [4.51, 2.21, 6.25], [8.53, 9.97, 10.85], [4.36, 1.17, 7.97], [11.98, 8.01, 6.94], [6.31, 6.77, 7.01], [11.4, 7.57, 9.67], [3.23, 0.72, 5.0], [2.76, 3.36, 7.62], [7.67, 7.3, 5.11], [10.26, 2.79, 6.92], [6.37, 5.09, 8.5], [8.01, 3.8, 12.1], [10.24, 12.31, 9.53], [1.13, 9.06, 10.56], [8.18, 7.3, 8.71], [7.31, 1.74, 8.86]], "Si": [[9.03, 9.88, 12.26], [1.69, 3.56, 6.6], [2.71, 6.99, 5.43], [5.89, 9.59, 6.81], [5.06, 11.02, 10.07], [1.45, 6.74, 8.83], [5.86, 4.68, 2.3], [2.1, 9.24, 5.91], [0.58, 12.25, 3.49], [2.3, 0.17, 9.78], [8.8, 4.7, 6.07], [11.63, 6.96, 1.33], [2.39, 3.7, 4.39], [5.69, 3.85, 11.22], [12.24, 11.84, 11.84], [12.04, 11.29, 7.31], [11.1, 2.42, 3.8], [0.34, 1.2, 9.05], [2.02, 7.64, 12.7], [10.78, 6.34, 10.22], [11.43, 9.57, 4.23], [5.16, 0.99, 0.71], [11.87, 5.7, 12.16], [12.5, 9.25, 6.32], [11.4, 9.69, 12.01], [8.25, 5.05, 2.43], [8.43, 2.44, 11.65], [10.18, 2.25, 0.32], [4.73, 6.93, 4.37], [0.41, 10.04, 2.76], [7.53, 2.8, 5.67], [12.07, 3.35, 12.48], [1.13, 6.27, 11.07], [8.52, 6.15, 9.61], [6.05, 0.17, 10.26], [5.21, 11.56, 5.79], [0.31, 5.26, 7.4], [2.34, 9.93, 10.69], [2.1, 4.18, 10.95], [5.12, 7.26, 10.34], [7.65, 1.83, 3.58], [3.94, 8.6, 11.8], [10.01, 11.5, 4.2], [9.62, 8.13, 4.42], [5.73, 11.65, 3.53], [10.94, 1.79, 6.06], [2.94, 11.4, 6.45], [9.81, 5.82, 4.2], [3.33, 12.22, 0.84], [7.12, 0.57, 12.3], [9.29, 4.33, 8.34], [10.77, 0.07, 0.67], [3.37, 1.65, 3.84], [1.84, 11.89, 11.83], [7.69, 8.45, 0.74], [8.09, 6.21, 0.36], [5.0, 4.76, 7.99], [11.27, 0.25, 2.96], [3.82, 8.79, 7.61], [0.38, 1.69, 6.78], [0.07, 3.11, 10.31], [5.5, 1.13, 2.98], [11.53, 4.54, 8.95], [3.98, 3.64, 9.74], [5.34, 3.44, 6.1], [8.62, 2.32, 9.31], [8.01, 11.22, 2.93], [6.39, 7.61, 5.79], [3.14, 10.9, 8.75], [2.62, 6.1, 1.57], [7.97, 8.93, 2.97], [5.32, 8.82, 0.89], [3.78, 6.66, 8.5], [4.94, 3.32, 0.57], [0.98, 2.74, 1.27], [2.72, 4.01, 0.47], [2.39, 9.12, 3.5], [4.15, 10.39, 2.25], [9.29, 2.97, 2.37], [10.15, 12.35, 6.37], [6.8, 5.84, 11.2], [0.91, 12.4, 5.88], [12.08, 5.82, 3.31], [1.98, 0.78, 2.19], [8.61, 11.86, 0.67], [11.73, 12.19, 9.53], [4.22, 1.38, 9.45], [4.81, 6.81, 2.05], [4.57, 4.61, 4.26], [0.14, 8.82, 0.78], [1.49, 6.83, 3.49], [0.27, 3.7, 3.25]]}}, "density": {"method": "It's an input.", "g_per_cm3": 2.09}, "pressure": {"method": "The static pressure at that density, in r²SCAN+rVV10 by our DFT code.", "known_error": "It was within 1.5 GPa of VASP's in 19 films. It depends on the quench, and isn't a prediction of a deposited film's stress.", "gpa": 2.8}, "thermal_conductivity": {"method": "Calculated by the harmonic theory of Allen and Feldman, in r²SCAN+rVV10 without spin, by our plane-wave PAW DFT code. That relaxed the cell's atoms again at its volume, to 0.003 eV/Å, and found its force constants by perturbation theory, at 500 eV and the k-point (¼, ¼, ¼). They were interpolated to 4×4×4 wavevectors, with the long-ranged forces of the Born charges. A mode's diffusivity sums its couplings to the others by the heat flux, and we gave that sum's delta function a Gaussian's standard deviation of 1.1 meV, which is four spacings of the lower half of the modes. The modes have Bose–Einstein statistics, and the structure is frozen at every temperature. Anharmonicity, the long free paths of sound waves, any electrons' heat and a film's interfaces are left out.", "known_error": "It failed its check, and can read far too low. For 17 films of silicon nitride, silicon and carbon at room temperature, it gave a median 0.7 of the measured value, and 0.4 to 1.0 for eight in ten. It told them apart no better than one constant does. Hydrogenated silicon came out at a third of the measured value, and a bulk diamond-like carbon at under a tenth. Three carbon films read 0.8 to 1.5 at room temperature, and 0.4 to 0.9 at 100 K.", "at_300_k_w_per_m_k": 0.564, "along_x_y_and_z_at_300_k_w_per_m_k": [0.629, 0.525, 0.54], "by_temperature_w_per_m_k": {"100 K": 0.34, "150 K": 0.44, "200 K": 0.501, "250 K": 0.54, "300 K": 0.564, "400 K": 0.593, "500 K": 0.608, "600 K": 0.617}}, "dielectric_response": {"method": "Perturbation theory in r²SCAN+rVV10 by our DFT code, on a shifted 2×2×2 mesh, with the ions' part from the harmonic modes at Γ. One soft mode can dominate that part in a cell.", "known_error": "These weren't checked against measurements, and defect levels in a quenched cell's gap can inflate them. In 16 cells the electronic constant was a median 7% above that of a method in VASP, and the static one 11%.", "electronic_dielectric_constant": 12.7, "static_dielectric_constant": 14.3, "mean_born_charges_e": {"H": -0.63, "Si": 0.23}}, "run_times": ["r²SCAN+rVV10 relaxation, perturbation theory with a field and Allen–Feldman sums in our DFT code (126 atoms): 2,112 s on 16 vCPUs (AMD EPYC)."]}